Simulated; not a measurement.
{"formula": "Ti2GeO6", "space_group": "P4_2/mnm", "property": "Seebeck coefficient against doping and temperature", "of": {"carriers": "holes"}, "method": {"name": "Boltzmann equation at a constant relaxation time, on r²SCAN's bands with spin–orbit coupling", "program": "The DFT code and BoltzTraP2 26.3.1", "known_error": "In our only tests with gaps over 1 eV in r²SCAN, on three oxides and TiCoSb, whose gaps reach 2.2 eV, it fell short of all 14 measured coefficients, typically by a third. Our checks add no k-points between the lines that a note describes, so a value can occasionally be off by several times what they show, above all where many bands cross near an edge, as in a supercell."}, "notes": ["Each mass is that of one parabolic band with as many holes and the same conductivity or Seebeck coefficient.", "The values without an axis are for grains of all orientations side by side.", "While one sign of carrier conducts, the coefficient depends on how the relaxation time changes with energy, and not on its length. The second set of values has scattering in proportion to the density of states, which in doped crystals missed measurements by more, nearly always falling short, and sometimes had the wrong sign.", "The highest power factor is sought among the dopings of 10¹⁷ to 10²¹ per cm³ that give the coefficient the carriers' own sign, and leave the Fermi level within 0.5 eV of the gap.", "Doping only moves the Fermi level in the static crystal's bands, which is crude at 10²¹ per cm³. Phonon drag and polarons are left out, and whether the crystal can be so doped or so heated isn't calculated.", "The remaining notes are on the crystal's structure and ground state.", "The gap in r²SCAN is typically 20 to 30% too narrow, by our tests."], "structure": {"cell": {"a": 4.534, "c": 8.807}, "sites": [["Ti", "4e", 0, 0, 0.3344], ["Ge", "2a", 0, 0, 0], ["O", "4f", 0.2996, 0.2996, 0], ["O", "8j", 0.3077, 0.3077, 0.3385]], "relaxed_in": "r²SCAN", "starting_structure": "a calculated one from the Alexandria database"}, "values": {"net_doping_per_cm3": [1e+18, 1e+19, 1e+20, 1e+21], "seebeck_coefficient_microvolt_per_K": {"300 K": [570, 372, 184, 52], "600 K": [658, 460, 265, 99], "900 K": [710, 512, 316, 137]}, "seebeck_coefficient_with_scattering_by_density_of_states_microvolt_per_K": {"300 K": [527, 330, 147, 31], "600 K": [612, 414, 222, 63], "900 K": [660, 462, 267, 91]}, "seebeck_coefficient_by_axis_microvolt_per_K": {"a": {"300 K": [569, 372, 183, 52], "600 K": [657, 459, 264, 98], "900 K": [709, 511, 314, 136]}, "c": {"300 K": [null, null, 186, null], "600 K": [661, 463, 269, 102], "900 K": [714, 516, 319, 140]}}, "conductivity_over_relaxation_time_1e18_per_ohm_m_s": {"300 K": [0.016, 0.16, 1.6, 15], "600 K": [0.015, 0.15, 1.5, 15], "900 K": [0.015, 0.15, 1.5, 14]}, "conductivity_over_relaxation_time_by_axis_1e18_per_ohm_m_s": {"a": {"300 K": [0.017, 0.17, 1.7, 16], "600 K": [0.017, 0.17, 1.7, 16], "900 K": [0.016, 0.16, 1.6, 15]}, "c": {"300 K": [null, null, 1.2, 12], "600 K": [0.012, 0.12, 1.2, 12], "900 K": [0.012, 0.12, 1.2, 12]}}, "undoped_seebeck_coefficient_microvolt_per_K": {"900 K": -130}, "undoped_seebeck_coefficient_with_scattering_by_density_of_states_microvolt_per_K": {"900 K": -84}, "undoped_seebeck_coefficient_by_axis_microvolt_per_K": {"a": {"900 K": 394}, "c": {"900 K": -627}}, "undoped_conductivity_over_relaxation_time_1e18_per_ohm_m_s": {"900 K": 0.00013}, "undoped_conductivity_over_relaxation_time_by_axis_1e18_per_ohm_m_s": {"a": {"900 K": 9.3e-05}, "c": {"900 K": 0.0002}}, "undoped_carriers_of_each_sign_per_cm3": {"900 K": 3800000000000000.0}, "fermi_level_below_the_valence_band_top_eV": {"300 K": [-0.11, -0.05, 0.03, 0.2], "600 K": [-0.27, -0.15, -0.02, 0.18], "900 K": [-0.45, -0.27, -0.08, 0.16]}, "conductivity_mass_in_electron_masses": {"300 K": [1.8, 1.8, 1.8, 1.9], "600 K": [1.8, 1.8, 1.8, 1.9], "900 K": [1.9, 1.9, 1.9, 2.0]}, "seebeck_mass_in_electron_masses": {"300 K": [1.8, 1.8, 1.8, 1.8], "600 K": [1.8, 1.8, 1.8, 1.8], "900 K": [1.8, 1.8, 1.8, 1.8]}, "highest_power_factor_over_relaxation_time_1e10_W_per_m_K2_s": {"300 K": 5.7, "600 K": 15, "900 K": 27}, "doping_at_that_power_factor_per_cm3": {"300 K": 2e+20, "600 K": 5e+20, "900 K": 9e+20}, "seebeck_coefficient_at_that_power_factor_microvolt_per_K": {"300 K": 137, "600 K": 139, "900 K": 142}, "gap_of_these_bands_eV": 1.77}, "ground_state": {"method": "r²SCAN", "program": "dft", "energy_above_hull_meV_per_atom": 34, "magnetic_order": "none"}, "notes_on_the_results": {"notes": ["The bands have a gap of 1.77 eV, against a gap of 1.77 eV without spin–orbit coupling.", "Within 0.3 eV of their top, the valence bands have maxima at Γ (one valley).", "The sums count the calculated bands' states within 1.2 eV of the band edges, with BoltzTraP2's limit on the Fermi function's argument (fd._FD_XMAX) set to 60. For the second set, our script finds the mean squared velocity at each energy in bins of 0.005 meV, on up to eight randomly shifted k-meshes.", "BoltzTraP2 interpolated the bands from 306 k-points that symmetry leaves distinct, and misses further points near the edges by about 1 meV. The crystal's lattice planes lie up to 8.8 Å apart, so each k-point near a band edge was put on a line of 12 across the zone, at right angles to those planes. As a check, the sums were repeated with lines of half as many, and with a Fourier series that is smoother from one line to the next, each time with other random shifts. That changes the given tables of Seebeck coefficients and conductivities by 4% or less, with a coefficient's size taken as at least 86 μV/K and at most 500. Any that it changes by over 5%, or doesn't give, is null, as is an axis's coefficient wherever its conductivity is. So is any mass or power factor that rests on one, or itself changes by over 10%, or whose best doping isn't settled.", "The undoped values hang on the gap, and the coefficient above all on the assumption that electrons and holes have the same relaxation time. At 900 K they hold only for a perfect crystal, since a real one's defects can outnumber so few carriers. At 300 and 600 K so few carriers cross the gap that they aren't given."]}, "run_times": {"this_property": ["r²SCAN+SOC single point with band energies, 3 runs (18 atoms, 75 k-points): from 12 s (bands at 30 k-points) to 24 s (bands at 70 k-points) on 16 vCPUs (AMD EPYC), summing to 55 s.", "r²SCAN+SOC single point with band energies (18 atoms, 75 k-points, bands at 197 k-points): 41 s on 16 vCPUs (Intel Xeon).", "BoltzTraP2, band interpolation and Boltzmann transport, 3 runs (18 atoms, 11 bands): from 15 s (224 irreducible k-points) to 16 s (306 irreducible k-points) on 4 vCPUs (AMD EPYC), summing to 47 s.", "BoltzTraP2, band interpolation and search for valleys (18 atoms, 11 bands, 115 irreducible k-points): 2 s on 4 vCPUs (AMD EPYC).", "Together these used 29 vCPU-minutes."]}}